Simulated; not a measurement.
{"formula": "ZnV2S4", "space_group": "Ima2", "property": "orbital make-up of the electronic states", "method": {"name": "r²SCAN, with Löwdin's projections of the states", "program": "our DFT code", "known_error": "In our tests on 61 crystals, our DFT code and VASP agreed within 0.05 eV on a centre and 1 point on a share nine times in ten, but another choice of orbitals often changes a share by 10 to 60% of itself, and typically moves a centre by 0.1 eV, or by 0.3 for an early metal's d and 0.7 for a metal's p."}, "notes": ["Our DFT code projects the states on free atoms' orbitals, made orthogonal by Löwdin's method, and our own script averages over energy, so counts and shares are approximate.", "A shell's centre is the mean energy of the middle 80% of its filled states, over all its element's atoms, and its marks are the means around their 10% and 90% points. Its count includes its share of the bonds, so a formally empty shell has one too.", "In our tests against measurement (in arXiv:1505.05245 and arXiv:2007.11150), r²SCAN put the d states of Zn and Cd 1.6 to 3.2 eV too high.", "Energies are from the valence-band top, and states are counted down to −17 eV. A shell may have gaps between its marks, so its centre is a mean and needn't be a level. Weight in a distant band can pull a mark far out, and the centre too.", "The shares of the highest filled and the lowest empty state are means over any states that are degenerate with them. Those within 0.3 eV can differ, since a flatter band nearby can outweigh that state.", "The rest of the states lies in shells that aren't named, such as most elements' outer s, or in no orbital, as between the atoms. Most metals' empty p shells aren't projected on, so their neighbours' counts and shares take in part of that weight.", "The remaining notes are on the crystal's structure and ground state.", "r²SCAN can choose the wrong magnetic order, or give one to a crystal that really has none."], "caution": "The crystal's structure or ground state is in some doubt; see the notes after the results.", "structure": {"cell": {"a": 7.16, "b": 9.755, "c": 7.188}, "sites": [["Zn", "4b", 0.25, 0.1254, 0], ["V", "4a", 0, 0, 0.4874], ["V", "4b", 0.25, 0.7281, 0.204], ["S", "4b", 0.25, 0.0124, 0.7106], ["S", "4b", 0.25, 0.5171, 0.7517], ["S", "8c", 0.0207, 0.747, 0.9612]], "relaxed_in": "r²SCAN", "starting_structure": "a calculated one from the Alexandria database"}, "values": {"filled_shells": {"Zn 3d": {"electrons_per_atom": 10.0, "centre_eV": -7.08, "lower_mark_eV": -7.3, "upper_mark_eV": -6.2}, "V 3d": {"electrons_per_atom": 3.6, "centre_eV": -1.92, "lower_mark_eV": -5.5, "upper_mark_eV": -0.2}, "S 3p": {"electrons_per_atom": 4.8, "centre_eV": -3.39, "lower_mark_eV": -5.7, "upper_mark_eV": -1.6}}, "shares_within_0.3_eV_of_the_valence_band_top_percent": {"V 3d": 81, "S 3p": 16, "the rest": 3}, "shares_within_0.3_eV_of_the_conduction_band_bottom_percent": {"V 3d": 80, "S 3p": 17, "the rest": 3}, "shares_of_the_highest_filled_state_percent": {"V 3d": 77, "S 3p": 20, "the rest": 2}, "shares_of_the_lowest_empty_state_percent": {"V 3d": 64, "S 3p": 1, "the rest": 35}, "other_spins_edge_below_the_valence_band_top_eV": 0.58, "other_spins_edge_above_the_conduction_band_bottom_eV": 0.01, "top_and_bottom_have_opposite_spins": true}, "ground_state": {"method": "r²SCAN", "program": "our DFT code", "energy_above_hull_meV_per_atom": 19, "magnetic_order": "ferromagnetic"}, "notes_on_the_results": {"notes": ["The remaining notes are on the crystal's structure and ground state.", "Without a U, the gap in r²SCAN of a compound with moments on an open d shell can be several times too narrow."]}, "run_times": {"this_property": ["Our DFT code, r²SCAN single point with density of states (14 atoms, 6×6×6 k-mesh, 11×11×11 k-mesh for the density of states, spin-polarised): 1.9 min on 16 vCPUs (AMD EPYC)."]}}